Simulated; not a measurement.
{"formula": "InAlBi2", "space_group": "I-42d", "property": "surface energy and work function", "of": {"face": "(0 0 1)", "termination": "half a plane of Bi, with InAl at 1.63 Å beneath it as cut"}, "method": {"name": "r²SCAN+rVV10 on a slab", "program": "dft", "known_error": "In our r²SCAN tests, work functions were 0.2 eV too low on average and up to 0.7 (37 faces of 16 crystals), and five elements' mean surface energies within 21% of measurement; compounds' are untested."}, "notes": ["The surface stress is rough: in our test on one face of a metal, it went from 0.8 to 1.9 N/m with the mesh and the thickness.", "The cut leaves half of one plane on each side, and a face that ends in a whole plane can have very different values.", "The cut breaks 4.7 Al–Bi (2.75 Å) and 4.7 In–Bi (2.90 Å) bonds per nm², for the two new faces together.", "The slab is bare and stoichiometric. A learned potential (PET-OMat) chose its cut and starting positions, from which r²SCAN+rVV10 relaxed it. A reconstruction may have been missed, and no other thickness was tried.", "The values leave out spin–orbit coupling."], "caution": "Some of these results are doubtful; see the notes after them.", "structure": {"cell": {"a": 6.528, "c": 13.021}, "sites": [["In", "4a", 0, 0, 0], ["Al", "4b", 0, 0, 0.5], ["Bi", "8d", 0.2706, 0.25, 0.125]], "relaxed_in": "r²SCAN+rVV10", "starting_structure": "a calculated one from the Alexandria database", "slab": {"atoms": 32, "thickness_A": 13.0, "surface_cell": {"a": 6.53, "b": 13.06, "gamma": 90.0}}}, "values": {"surface_energy_J_per_m2": 0.69, "work_function_eV": null, "tensile_surface_stress_averaged_over_directions_N_per_m": 0.7, "outer_atoms_move_out_from_slab_middle_A": {"Bi": 0.06}}, "ground_state": {"method": "r²SCAN+rVV10", "program": "dft", "energy_above_hull_meV_per_atom": 13, "magnetic_order": "none"}, "notes_on_the_results": {"notes": ["The crystal has next to no gap, but the slab has one of 0.93 eV, and its Fermi level is taken at the middle of that. So its levels are unreliable, and aren't given as values.", "Another cut of this face gives 0.7 J/m², as the mean of its two sides.", "Another cut of this face gives 0.67 J/m², as the mean of its two sides.", "The remaining notes are on the crystal's structure and ground state.", "The ground state's bands, in r²SCAN+rVV10, touch or overlap only slightly, and that functional can close a real gap."]}, "run_times": {"this_property": ["The learned potential PET-OMat, first guess at the structure, which DFT may not use (8 atoms): 8 s on 4 vCPUs (Intel Xeon).", "The learned potential PET-OMat, screening and relaxations of candidate slabs, 4 runs (at most 112 atoms): from 44 s (1 face) to 3.7 min (13 faces) on 16 vCPUs, summing to 7.3 min.", "r²SCAN+rVV10 relaxation in a fixed cell, 5 runs (cell with vacuum): from 37 s (32 atoms, 18 k-points, 5 steps) to 4.7 min (32 atoms, 16 k-points, 17 steps) on 16 vCPUs, summing to 12 min.", "r²SCAN+rVV10 single point, 3 runs: from 76 s (8 atoms, 735 k-points) to 6.0 min (16 atoms, 432 k-points) on 4 vCPUs, summing to 9.3 min.", "r²SCAN+rVV10 single point, 6 runs: from 57 s (16 atoms, 360 k-points) to 6.0 min (48 atoms, 36 k-points, cell with vacuum) on 16 vCPUs (Intel Xeon), summing to 15 min.", "r²SCAN+rVV10 single point with band energies (24 atoms, 49 k-points, bands at 20 k-points, cell with vacuum): 2.8 min on 4 vCPUs (AMD EPYC 9R45).", "r²SCAN+rVV10 single point with band energies, 3 runs (cell with vacuum): from 80 s (32 atoms, 45 k-points, bands at 14 k-points) to 3.2 min (48 atoms, 36 k-points, bands at 14 k-points) on 16 vCPUs, summing to 6.0 min.", "Together these used 12 vCPU-hours.", "These runs were for 5 cuts of its faces together."]}}